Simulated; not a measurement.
{"formula": "TiCuSi", "space_group": "Pnma", "property": "relaxed structure and formation energy", "method": {"name": "r²SCAN", "program": "dft", "known_error": "On alloys and other crystals with few anions or none in our tests, it missed measured formation enthalpies by 0.05 eV per atom and volumes by 1.5% on average."}, "notes": ["A learned potential took the relaxation's first steps, and DFT finished it. No distortion of lower symmetry was looked for, except any that an order of spins or orbitals brings, so the crystal may be unstable against one.", "The hull is built from a list of measured and predicted phases of these elements, in the same method. Most of those were relaxed by a learned potential and then loosely by DFT, which in a few left the potential's cell as it was.", "In our tests the cohesive energies of 22 transition metals missed by 0.4 eV per atom on average, and a compound carries its elements' errors in proportion.", "The states at the Fermi level are averaged over about 0.1 eV.", "The formation energy is relative to ω-Ti (lower in r²SCAN than its usual form), fcc Cu and diamond Si."], "structure": {"cell": {"a": 6.17, "b": 3.732, "c": 7.082}, "sites": [["Ti", "4c", 0.0174, 0.25, 0.1842], ["Cu", "4c", 0.1559, 0.25, 0.5688], ["Si", "4c", 0.2689, 0.25, 0.885]], "relaxed_in": "r²SCAN", "before_relaxation": {"source": "a calculated one from the Materials Project", "space_group": "Pnma", "cell": {"a": 6.173, "b": 3.727, "c": 7.092}, "sites": [["Ti", "4c", 0.0181, 0.25, 0.1833], ["Cu", "4c", 0.1552, 0.25, 0.5684], ["Si", "4c", 0.2688, 0.25, 0.8841]]}}, "values": {"formation_energy_eV_per_atom": -0.571, "energy_above_hull_meV_per_atom": 0, "cohesive_energy_eV_per_atom": 4.99, "band_gap_eV": 0.0, "states_at_fermi_level_per_eV_per_atom": 0.56, "unenhanced_sommerfeld_coefficient_mJ_per_K2_per_mol_of_atoms": 1.32, "density_g_per_cm3": 5.68, "volume_Å3_per_atom": 13.59, "magnetic_order": "none", "dimensions_of_bonding": 3, "is_polar": false, "nearest_neighbours_Å": {"Cu–Si": 2.32, "Ti–Si": 2.62}, "neighbours": {"Ti": "5 Si (2 at 2.62, 1 at 2.63 and 2 at 2.69 Å), 6 Cu at 2.77 to 2.87 Å and 4 Ti at 3.22 Å", "Cu": "4 Si (2 at 2.32, 1 at 2.35 and 1 at 2.41 Å), 6 Ti at 2.77 to 2.87 Å and 2 Cu at 2.85 Å [distorted cuboctahedron]", "Si": "4 Cu (2 at 2.32, 1 at 2.35 and 1 at 2.41 Å) and 5 Ti (2 at 2.62, 1 at 2.63 and 2 at 2.69 Å)"}, "shortest_distances_of_other_pairs_Å": {"Si–Si": 3.63}, "lowest_mixture_of_other_formulas": [{"formula": "Ti4CuSi4", "space_group": "C2/m", "share_of_atoms": 0.75, "formation_energy_eV_per_atom": -0.709, "structure_is_by_analogy": true}, {"formula": "Cu", "share_of_atoms": 0.25}], "energy_above_that_mixture_meV_per_atom": -39}, "notes_on_the_results": {"notes": ["Learned potentials relaxed some other structures of this formula and put them higher, and DFT didn't calculate them. The nearest is in space group P6_3mc, and is estimated to lie about 60 meV per atom higher.", "The relaxed crystal is itself among the listed phases, one from the Materials Project, and the Materials Project or the COD lists a sample in its space group.", "No lower state came from starting with parallel or opposed spins."]}, "run_times": {"relaxation_and_ground_state": ["r²SCAN single point, 10 runs (12 atoms): from 7 s (224 k-points, light settings) to 2.1 min (224 k-points, spin-polarised, light settings) on 4 vCPUs (AMD EPYC), summing to 7.0 min.", "r²SCAN single point, 3 runs (spin-polarised, light settings): from 27 s (24 atoms, 120 k-points) to 46 s (12 atoms, 224 k-points) on 16 vCPUs (AMD EPYC), summing to 1.7 min.", "r²SCAN relaxation (12 atoms, 240 k-points, 7 steps): 26 s on 16 vCPUs (AMD EPYC).", "r²SCAN single point with band energies (12 atoms, 280 k-points, bands at 246 k-points): 10 s on 16 vCPUs (AMD EPYC).", "Together these used 65 vCPU-minutes."]}}